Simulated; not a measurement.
{"material": "amorphous Si₁O₀.₄₄N₁.₀₄ on GaN", "family": "amorphous insulators on GaN and silicon carbide", "design": {"channel": "GaN", "host": "Si", "guest": "Si", "share": 0.2, "nitrogen": 0.7}, "what": "one periodic stack of amorphous Si₁O₀.₄₄N₁.₀₄ and GaN(0001), with two interfaces", "formula": "Ga120H18N182O26Si55", "method": "Quenched from the melt with the learned potential PET-MAD, and partly relaxed in r²SCAN with the channel's inner planes held. The barriers use this stack's line-up, HSE06 edges for the channel, and dielectric-dependent PBE0 edges for the vibrating glass. The channel is two mirrored halves, whose backs are capped with hydrogen and face each other across a gap.", "check_against_measurements": {"summary": "Barriers for holes were compared with 18 photoemission values from three groups, mostly of simple oxides on GaN. A change of insulator within one group's values was 0.63 eV off, against 1.03 eV for predicting no change, but among the metal oxides alone it was hardly better than predicting no change. Barriers for electrons failed the same check (1.6 eV off, no better than no change), and oxynitrides, the interface's own dipole and the other properties are unchecked.", "properties": {"barrier for holes": {"bar": "missed, with an error in a change of 0.63 eV, where 0.5 was allowed and predicting no change gives 1.03", "least_change_taken_as_resolved": "0.65 eV"}}, "failed": {"barrier for electrons": "an error in a change of 1.63 eV, against a bar of 0.50 and 1.60 for predicting no change"}}, "known_limit": "Against 12 measured cases on GaN and SiC, ten of this method's conduction edges were within about 0.8 eV, as often high as low. MgO's was about 3 eV too low, and that of an oxide of Al and Ti 1.5 eV too high. So a change in the barrier for electrons between insulators was no better than predicting none.", "caveats": ["By our own rule, a cell is partly crystallised if its cations' strongest Bragg peak is over half a perfect crystal's. Glassy ones have 0.15 to 0.4 of it, and some lie between.", "The hybrid's gaps of these glasses can miss those of real films by about 2 eV either way. Silica's is 9.9 eV against a measured 8.9 (Afanas'ev and Stesmans, 2000), and MgO's barriers on GaN are 2.3 eV for holes and 0.1 for electrons, against a measured 1.2 and 2.8 (Supardan and colleagues, 2019)."], "against_photoemission": "This very pair wasn't compared. In the check's Si₃N₄ on GaN, the barrier for holes is 0.53 eV above one group's measured value. Nitrogen moves the valence edge, and this design may miss by another amount.", "quench_ps": 13.8, "partly_crystallised": false, "strongest_bragg_peak_of_the_cations": 0.212, "barriers_ev": {"electrons": 3.102, "holes": -0.468}, "r2scan_gap_at_one_k_point_ev": 0.512, "largest_force_left_ev_angstrom": 0.099, "structure_from_learned_potential": {"lattice_angstrom": [[9.567, 5.524, 0.0], [-9.567, 5.524, 0.0], [0.0, 0.0, 47.452]], "sites_fractional": [["Ga", 0.0061, 0.503, 0.5979], ["Ga", 0.1754, 0.8429, 0.5912], ["Ga", 0.0095, 0.0073, 0.5857], ["Ga", 0.1756, 0.3383, 0.5897], ["Ga", 0.3368, 0.6643, 0.5892], ["Ga", 0.3538, 0.1711, 0.5919], ["Ga", 0.5168, 0.5069, 0.5926], ["Ga", 0.681, 0.8434, 0.5897], ["Ga", 0.4985, 0.9899, 0.5912], ["Ga", 0.6558, 0.326, 0.5924], ["Ga", 0.8456, 0.6774, 0.5878], ["Ga", 0.844, 0.1725, 0.5889], ["N", 0.1698, 0.6694, 0.58], ["N", 0.3428, 0.0029, 0.5768], ["N", 0.1833, 0.1727, 0.5779], ["N", 0.3462, 0.5035, 0.5785], ["N", 0.5044, 0.8291, 0.5774], ["N", 0.5056, 0.3415, 0.5759], ["N", 0.6732, 0.6736, 0.577], ["N", 0.8436, 0.007, 0.5748], ["N", 0.668, 0.1638, 0.5797], ["N", 0.8351, 0.4965, 0.5814], ["N", 0.0124, 0.8413, 0.5747], ["N", 0.0091, 0.3451, 0.5773], ["Ga", 0.1655, 0.6662, 0.5374], ["Ga", 0.334, 0.0005, 0.5362], ["Ga", 0.1703, 0.1684, 0.5362], ["Ga", 0.3359, 0.5003, 0.5366], ["Ga", 0.5005, 0.833, 0.5361], ["Ga", 0.5006, 0.3347, 0.5358], ["Ga", 0.6662, 0.6668, 0.5362], ["Ga", 0.8339, 0.0006, 0.5348], ["Ga", 0.6664, 0.1664, 0.5371], ["Ga", 0.8341, 0.4982, 0.5379], ["Ga", 0.0017, 0.8341, 0.5347], ["Ga", 0.0014, 0.3363, 0.5367], ["N", 0.0, 0.5, 0.5231], ["N", 0.1667, 0.8333, 0.5231], ["N", 0.0, 0.0, 0.5231], ["N", 0.1667, 0.3333, 0.5231], ["N", 0.3333, 0.6667, 0.5231], ["N", 0.3333, 0.1667, 0.5231], ["N", 0.5, 0.5, 0.5231], ["N", 0.6667, 0.8333, 0.5231], ["N", 0.5, 0.0, 0.5231], ["N", 0.6667, 0.3333, 0.5231], ["N", 0.8333, 0.6667, 0.5231], ["N", 0.8333, 0.1667, 0.5231], ["Ga", 0.0, 0.5, 0.4818], ["Ga", 0.1667, 0.8333, 0.4818], ["Ga", 0.0, 0.0, 0.4818], ["Ga", 0.1667, 0.3333, 0.4818], ["Ga", 0.3333, 0.6667, 0.4818], ["Ga", 0.3333, 0.1667, 0.4818], ["Ga", 0.5, 0.5, 0.4818], ["Ga", 0.6667, 0.8333, 0.4818], ["Ga", 0.5, 0.0, 0.4818], ["Ga", 0.6667, 0.3333, 0.4818], ["Ga", 0.8333, 0.6667, 0.4818], ["Ga", 0.8333, 0.1667, 0.4818], ["N", 0.1667, 0.6667, 0.4683], ["N", 0.3333, 1.0, 0.4683], ["N", 0.1667, 0.1667, 0.4683], ["N", 0.3333, 0.5, 0.4683], ["N", 0.5, 0.8333, 0.4683], ["N", 0.5, 0.3333, 0.4683], ["N", 0.6667, 0.6667, 0.4683], ["N", 0.8333, 1.0, 0.4683], ["N", 0.6667, 0.1667, 0.4683], ["N", 0.8333, 0.5, 0.4683], ["N", 0.0, 0.8333, 0.4683], ["N", 1.0, 0.3333, 0.4683], ["Ga", 0.1667, 0.6667, 0.4271], ["Ga", 0.3333, 1.0, 0.4271], ["Ga", 0.1667, 0.1667, 0.4271], ["Ga", 0.3333, 0.5, 0.4271], ["Ga", 0.5, 0.8333, 0.4271], ["Ga", 0.5, 0.3333, 0.4271], ["Ga", 0.6667, 0.6667, 0.4271], ["Ga", 0.8333, 1.0, 0.4271], ["Ga", 0.6667, 0.1667, 0.4271], ["Ga", 0.8333, 0.5, 0.4271], ["Ga", 0.0, 0.8333, 0.4271], ["Ga", 1.0, 0.3333, 0.4271], ["N", 0.0, 0.5, 0.4136], ["N", 0.1667, 0.8333, 0.4136], ["N", 0.0, 0.0, 0.4136], ["N", 0.1667, 0.3333, 0.4136], ["N", 0.3333, 0.6667, 0.4136], ["N", 0.3333, 0.1667, 0.4136], ["N", 0.5, 0.5, 0.4136], ["N", 0.6667, 0.8333, 0.4136], ["N", 0.5, 0.0, 0.4136], ["N", 0.6667, 0.3333, 0.4136], ["N", 0.8333, 0.6667, 0.4136], ["N", 0.8333, 0.1667, 0.4136], ["Ga", 0.0, 0.5, 0.3724], ["Ga", 0.1667, 0.8333, 0.3724], ["Ga", 0.0, 0.0, 0.3724], ["Ga", 0.1667, 0.3333, 0.3724], ["Ga", 0.3333, 0.6667, 0.3724], ["Ga", 0.3333, 0.1667, 0.3724], ["Ga", 0.5, 0.5, 0.3724], ["Ga", 0.6667, 0.8333, 0.3724], ["Ga", 0.5, 0.0, 0.3724], ["Ga", 0.6667, 0.3333, 0.3724], ["Ga", 0.8333, 0.6667, 0.3724], ["Ga", 0.8333, 0.1667, 0.3724], ["N", 0.1667, 0.6667, 0.3589], ["N", 0.3333, 1.0, 0.3589], ["N", 0.1667, 0.1667, 0.3589], ["N", 0.3333, 0.5, 0.3589], ["N", 0.5, 0.8333, 0.3589], ["N", 0.5, 0.3333, 0.3589], ["N", 0.6667, 0.6667, 0.3589], ["N", 0.8333, 1.0, 0.3589], ["N", 0.6667, 0.1667, 0.3589], ["N", 0.8333, 0.5, 0.3589], ["N", 0.0, 0.8333, 0.3589], ["N", 1.0, 0.3333, 0.3589], ["H", 0.3333, 1.0, 0.3374], ["H", 0.1667, 0.1667, 0.3374], ["H", 0.3333, 0.5, 0.3374], ["H", 0.5, 0.8333, 0.3374], ["H", 0.6667, 0.6667, 0.3374], ["H", 0.6667, 0.1667, 0.3374], ["H", 0.8333, 0.5, 0.3374], ["H", 0.0, 0.8333, 0.3374], ["H", 1.0, 0.3333, 0.3374], ["Ga", 0.0074, 0.4918, 0.9975], ["Ga", 0.1671, 0.8237, 0.0013], ["Ga", 0.0016, 0.9929, 0.0016], ["Ga", 0.1589, 0.3189, 0.9983], ["Ga", 0.3384, 0.664, 0.0024], ["Ga", 0.3302, 0.1598, 0.0003], ["Ga", 0.4994, 0.4968, 0.0009], ["Ga", 0.6651, 0.8317, 0.0029], ["Ga", 0.4923, 0.9947, 0.0022], ["Ga", 0.6701, 0.34, 0.9982], ["Ga", 0.833, 0.6645, 0.0012], ["Ga", 0.8306, 0.1656, 0.9946], ["N", 0.1704, 0.6581, 0.0141], ["N", 0.3272, 0.9942, 0.0153], ["N", 0.1661, 0.1607, 0.0144], ["N", 0.3288, 0.491, 0.0122], ["N", 0.499, 0.8303, 0.0156], ["N", 0.4995, 0.3299, 0.0129], ["N", 0.6662, 0.6629, 0.0147], ["N", 0.836, 0.0024, 0.0125], ["N", 0.6656, 0.1675, 0.0109], ["N", 0.8427, 0.5005, 0.0124], ["N", 0.9997, 0.8267, 0.0147], ["N", 0.9953, 0.3233, 0.0128], ["Ga", 0.1663, 0.6649, 0.055], ["Ga", 0.3322, 0.9995, 0.0555], ["Ga", 0.167, 0.1664, 0.055], ["Ga", 0.332, 0.4979, 0.0546], ["Ga", 0.4997, 0.8331, 0.0561], ["Ga", 0.5002, 0.3323, 0.0544], ["Ga", 0.667, 0.6662, 0.0555], ["Ga", 0.8348, 0.0025, 0.0542], ["Ga", 0.6682, 0.1678, 0.0535], ["Ga", 0.8355, 0.4999, 0.0541], ["Ga", 0.0001, 0.8326, 0.0554], ["Ga", 0.999, 0.3316, 0.0537], ["N", 0.0, 0.5, 0.0682], ["N", 0.1667, 0.8333, 0.0682], ["N", 0.0, 0.0, 0.0682], ["N", 0.1667, 0.3333, 0.0682], ["N", 0.3333, 0.6667, 0.0682], ["N", 0.3333, 0.1667, 0.0682], ["N", 0.5, 0.5, 0.0682], ["N", 0.6667, 0.8333, 0.0682], ["N", 0.5, 0.0, 0.0682], ["N", 0.6667, 0.3333, 0.0682], ["N", 0.8333, 0.6667, 0.0682], ["N", 0.8333, 0.1667, 0.0682], ["Ga", 0.0, 0.5, 0.1095], ["Ga", 0.1667, 0.8333, 0.1095], ["Ga", 0.0, 0.0, 0.1095], ["Ga", 0.1667, 0.3333, 0.1095], ["Ga", 0.3333, 0.6667, 0.1095], ["Ga", 0.3333, 0.1667, 0.1095], ["Ga", 0.5, 0.5, 0.1095], ["Ga", 0.6667, 0.8333, 0.1095], ["Ga", 0.5, 0.0, 0.1095], ["Ga", 0.6667, 0.3333, 0.1095], ["Ga", 0.8333, 0.6667, 0.1095], ["Ga", 0.8333, 0.1667, 0.1095], ["N", 0.1667, 0.6667, 0.123], ["N", 0.3333, 1.0, 0.123], ["N", 0.1667, 0.1667, 0.123], ["N", 0.3333, 0.5, 0.123], ["N", 0.5, 0.8333, 0.123], ["N", 0.5, 0.3333, 0.123], ["N", 0.6667, 0.6667, 0.123], ["N", 0.8333, 1.0, 0.123], ["N", 0.6667, 0.1667, 0.123], ["N", 0.8333, 0.5, 0.123], ["N", 0.0, 0.8333, 0.123], ["N", 1.0, 0.3333, 0.123], ["Ga", 0.1667, 0.6667, 0.1642], ["Ga", 0.3333, 1.0, 0.1642], ["Ga", 0.1667, 0.1667, 0.1642], ["Ga", 0.3333, 0.5, 0.1642], ["Ga", 0.5, 0.8333, 0.1642], ["Ga", 0.5, 0.3333, 0.1642], ["Ga", 0.6667, 0.6667, 0.1642], ["Ga", 0.8333, 1.0, 0.1642], ["Ga", 0.6667, 0.1667, 0.1642], ["Ga", 0.8333, 0.5, 0.1642], ["Ga", 0.0, 0.8333, 0.1642], ["Ga", 1.0, 0.3333, 0.1642], ["N", 0.0, 0.5, 0.1777], ["N", 0.1667, 0.8333, 0.1777], ["N", 0.0, 0.0, 0.1777], ["N", 0.1667, 0.3333, 0.1777], ["N", 0.3333, 0.6667, 0.1777], ["N", 0.3333, 0.1667, 0.1777], ["N", 0.5, 0.5, 0.1777], ["N", 0.6667, 0.8333, 0.1777], ["N", 0.5, 0.0, 0.1777], ["N", 0.6667, 0.3333, 0.1777], ["N", 0.8333, 0.6667, 0.1777], ["N", 0.8333, 0.1667, 0.1777], ["Ga", 0.0, 0.5, 0.2189], ["Ga", 0.1667, 0.8333, 0.2189], ["Ga", 0.0, 0.0, 0.2189], ["Ga", 0.1667, 0.3333, 0.2189], ["Ga", 0.3333, 0.6667, 0.2189], ["Ga", 0.3333, 0.1667, 0.2189], ["Ga", 0.5, 0.5, 0.2189], ["Ga", 0.6667, 0.8333, 0.2189], ["Ga", 0.5, 0.0, 0.2189], ["Ga", 0.6667, 0.3333, 0.2189], ["Ga", 0.8333, 0.6667, 0.2189], ["Ga", 0.8333, 0.1667, 0.2189], ["N", 0.1667, 0.6667, 0.2324], ["N", 0.3333, 1.0, 0.2324], ["N", 0.1667, 0.1667, 0.2324], ["N", 0.3333, 0.5, 0.2324], ["N", 0.5, 0.8333, 0.2324], ["N", 0.5, 0.3333, 0.2324], ["N", 0.6667, 0.6667, 0.2324], ["N", 0.8333, 1.0, 0.2324], ["N", 0.6667, 0.1667, 0.2324], ["N", 0.8333, 0.5, 0.2324], ["N", 0.0, 0.8333, 0.2324], ["N", 1.0, 0.3333, 0.2324], ["H", 0.3333, 1.0, 0.2539], ["H", 0.1667, 0.1667, 0.2539], ["H", 0.3333, 0.5, 0.2539], ["H", 0.5, 0.8333, 0.2539], ["H", 0.6667, 0.6667, 0.2539], ["H", 0.6667, 0.1667, 0.2539], ["H", 0.8333, 0.5, 0.2539], ["H", 0.0, 0.8333, 0.2539], ["H", 1.0, 0.3333, 0.2539], ["O", 0.2508, 0.0432, 0.8665], ["Si", 0.7423, 0.612, 0.6446], ["Si", 0.8236, 0.3608, 0.8822], ["Si", 0.906, 0.7389, 0.6927], ["N", 0.1504, 0.1172, 0.9111], ["N", 0.3652, 0.4149, 0.7354], ["O", 0.3981, 0.5227, 0.9106], ["Si", 0.4585, 0.9651, 0.8319], ["Si", 0.717, 0.2427, 0.6877], ["O", 0.3231, 0.6297, 0.6339], ["N", 0.1306, 0.1633, 0.7557], ["O", 0.9379, 0.3682, 0.8602], ["N", 0.5805, 0.2799, 0.6759], ["O", 0.7102, 0.9163, 0.6256], ["Si", 0.7718, 0.5664, 0.8867], ["Si", 0.1555, 0.1265, 0.9473], ["Si", 0.4072, 0.1995, 0.6916], ["N", 0.0035, 0.9589, 0.9597], ["N", 0.4405, 0.9481, 0.9642], ["Si", 0.1743, 0.6453, 0.9483], ["Si", 0.671, 0.5411, 0.948], ["N", 0.556, 0.3895, 0.8151], ["Si", 0.3868, 0.7785, 0.6527], ["N", 0.8803, 0.4814, 0.7563], ["N", 0.1963, 0.4428, 0.6831], ["N", 0.9507, 0.019, 0.8668], ["N", 0.1176, 0.7552, 0.9634], ["N", 0.0457, 0.3093, 0.9054], ["Si", 0.1609, 0.0865, 0.7842], ["Si", 0.2984, 0.1192, 0.8972], ["N", 0.8043, 0.889, 0.8134], ["Si", 0.5454, 0.5499, 0.736], ["Si", 0.498, 0.1022, 0.6518], ["Si", 0.4956, 0.2293, 0.7952], ["N", 0.6711, 0.8851, 0.8664], ["Si", 0.8075, 0.8652, 0.9481], ["Si", 0.928, 0.497, 0.6661], ["N", 0.3497, 0.0464, 0.6731], ["N", 0.6457, 0.4681, 0.7314], ["N", 0.1994, 0.557, 0.8528], ["N", 0.069, 0.478, 0.9588], ["O", 0.7197, 0.8584, 0.7101], ["N", 0.4261, 0.2801, 0.8962], ["O", 0.008, 0.2433, 0.7215], ["Si", 0.7867, 0.8269, 0.7381], ["N", 0.0917, 0.1265, 0.8133], ["N", 0.092, 0.7283, 0.8658], ["Si", 0.6983, 0.413, 0.8308], ["N", 0.1636, 0.3336, 0.6293], ["N", 0.8942, 0.341, 0.6811], ["O", 0.4905, 0.1128, 0.817], ["Si", 0.0259, 0.7914, 0.8025], ["Si", 0.9662, 0.1544, 0.7512], ["Si", 0.0232, 0.302, 0.6909], ["Si", 0.0069, 0.8781, 0.6385], ["N", 0.5759, 0.5043, 0.632], ["N", 0.0395, 0.8813, 0.8319], ["Si", 0.5234, 0.8693, 0.9486], ["O", 0.0225, 0.7901, 0.9149], ["O", 0.0026, 0.1668, 0.6723], ["Si", 0.1723, 0.8923, 0.8519], ["N", 0.8895, 0.5228, 0.9019], ["Si", 0.644, 0.836, 0.8308], ["N", 0.5935, 0.9676, 0.9192], ["Si", 0.963, 0.983, 0.8317], ["N", 0.7498, 0.6996, 0.6747], ["O", 0.5817, 0.1891, 0.9417], ["N", 0.1303, 0.262, 0.959], ["N", 0.1623, 0.8922, 0.6283], ["O", 0.5017, 0.5075, 0.8624], ["O", 0.3383, 0.0156, 0.915], ["Si", 0.1794, 0.4769, 0.647], ["N", 0.649, 0.1034, 0.6644], ["O", 0.016, 0.0311, 0.628], ["N", 0.8757, 0.2152, 0.7682], ["N", 0.3776, 0.325, 0.6759], ["N", 0.8183, 0.7057, 0.9574], ["N", 0.148, 0.2874, 0.8615], ["Si", 0.6248, 0.7404, 0.687], ["N", 0.2843, 0.8546, 0.8325], ["N", 0.842, 0.2005, 0.9528], ["N", 0.4672, 0.9378, 0.6321], ["O", 0.645, 0.5308, 0.9117], ["Si", 0.4139, 0.0702, 0.9456], ["O", 0.5203, 0.0127, 0.8636], ["O", 0.7999, 0.7141, 0.8738], ["Si", 0.3065, 0.2508, 0.7486], ["N", 0.5007, 0.5996, 0.7037], ["Si", 0.785, 0.2853, 0.757], ["N", 0.049, 0.5176, 0.6397], ["Si", 0.2074, 0.8924, 0.6631], ["O", 0.1747, 0.6613, 0.9144], ["Si", 0.1645, 0.6726, 0.8385], ["Si", 0.4678, 0.4386, 0.8933], ["Si", 0.5786, 0.2876, 0.737], ["Si", 0.0615, 0.1681, 0.8884], ["O", 0.6977, 0.4304, 0.9632], ["Si", 0.8321, 0.5617, 0.7301], ["Si", 0.0047, 0.8006, 0.9486], ["O", 0.8823, 0.1798, 0.6262], ["Si", 0.6988, 0.1483, 0.9304], ["Si", 0.509, 0.3511, 0.6507], ["N", 0.697, 0.2452, 0.7229], ["N", 0.0647, 0.6564, 0.8062], ["Si", 0.0509, 0.6745, 0.8987], ["O", 0.5451, 0.8952, 0.8181], ["N", 0.9168, 0.5877, 0.6959], ["N", 0.3405, 0.192, 0.7806], ["N", 0.6162, 0.2556, 0.7702], ["Si", 0.0198, 0.314, 0.9422], ["O", 0.8033, 0.4997, 0.6469], ["O", 0.8754, 0.9798, 0.7515], ["Si", 0.349, 0.442, 0.698], ["N", 0.4036, 0.1964, 0.7268], ["Si", 0.9059, 0.5461, 0.7899], ["O", 0.8162, 0.4127, 0.8119], ["N", 0.59, 0.6639, 0.8183], ["N", 0.8608, 0.7442, 0.6245], ["N", 0.3228, 0.4124, 0.8132], ["N", 0.5397, 0.8083, 0.6677], ["O", 0.258, 0.7764, 0.6696], ["Si", 0.4162, 0.5699, 0.9427], ["Si", 0.0993, 0.4096, 0.8704], ["N", 0.5187, 0.5297, 0.9604], ["O", 0.1056, 0.9198, 0.7796], ["Si", 0.7251, 0.7229, 0.7942], ["Si", 0.1933, 0.2838, 0.8283], ["N", 0.8521, 0.6729, 0.7933], ["N", 0.6527, 0.6998, 0.7591], ["N", 0.0434, 0.8658, 0.6739], ["N", 0.3052, 0.1264, 0.9608], ["Si", 0.6335, 0.0066, 0.8842], ["Si", 0.479, 0.4928, 0.8275], ["Si", 0.016, 0.1789, 0.6388], ["N", 0.8781, 0.7428, 0.7281], ["Si", 0.8094, 0.8709, 0.882], ["N", 0.719, 0.4224, 0.8648], ["N", 0.8131, 0.8926, 0.9154], ["N", 0.6587, 0.8512, 0.9635], ["Si", 0.6297, 0.9585, 0.6476], ["N", 0.7386, 0.1936, 0.8952], ["N", 0.3613, 0.682, 0.9541], ["N", 0.4869, 0.2162, 0.6257]]}, "structure_after_r2scan": {"lattice_angstrom": [[9.567, 5.524, 0.0], [-9.567, 5.524, 0.0], [0.0, 0.0, 47.452]], "sites_fractional": [["Ga", 0.0025, 0.5032, 0.5981], ["Ga", 0.1719, 0.8436, 0.5919], ["Ga", 0.0073, 0.0082, 0.5864], ["Ga", 0.1722, 0.339, 0.5903], ["Ga", 0.334, 0.6648, 0.5898], ["Ga", 0.3513, 0.1717, 0.5921], ["Ga", 0.5138, 0.5075, 0.5927], ["Ga", 0.6786, 0.8442, 0.5905], ["Ga", 0.4951, 0.9901, 0.5918], ["Ga", 0.6529, 0.3269, 0.5928], ["Ga", 0.8428, 0.6785, 0.5884], ["Ga", 0.8407, 0.1729, 0.5892], ["N", 0.1676, 0.6702, 0.5801], ["N", 0.34, 0.0031, 0.577], ["N", 0.1807, 0.1736, 0.5782], ["N", 0.343, 0.5042, 0.5786], ["N", 0.5019, 0.8298, 0.5777], ["N", 0.5036, 0.3425, 0.5758], ["N", 0.6707, 0.6745, 0.577], ["N", 0.8413, 0.0074, 0.5752], ["N", 0.6646, 0.1642, 0.5799], ["N", 0.8325, 0.4979, 0.5813], ["N", 0.0098, 0.8425, 0.575], ["N", 0.0062, 0.3453, 0.5773], ["Ga", 0.1652, 0.6663, 0.5377], ["Ga", 0.3338, 0.0004, 0.5365], ["Ga", 0.1702, 0.1686, 0.5365], ["Ga", 0.3356, 0.5005, 0.5369], ["Ga", 0.5003, 0.833, 0.5364], ["Ga", 0.5004, 0.3348, 0.5359], ["Ga", 0.6659, 0.6671, 0.5364], ["Ga", 0.8337, 0.0005, 0.5351], ["Ga", 0.6658, 0.1664, 0.5373], ["Ga", 0.8339, 0.4982, 0.5381], ["Ga", 0.0016, 0.8343, 0.5351], ["Ga", 0.0011, 0.3363, 0.5368], ["N", 0.0, 0.5, 0.5231], ["N", 0.1667, 0.8333, 0.5231], ["N", 0.0, 0.0, 0.5231], ["N", 0.1667, 0.3333, 0.5231], ["N", 0.3333, 0.6667, 0.5231], ["N", 0.3333, 0.1667, 0.5231], ["N", 0.5, 0.5, 0.5231], ["N", 0.6667, 0.8333, 0.5231], ["N", 0.5, 0.0, 0.5231], ["N", 0.6667, 0.3333, 0.5231], ["N", 0.8333, 0.6667, 0.5231], ["N", 0.8333, 0.1667, 0.5231], ["Ga", 0.0, 0.5, 0.4818], ["Ga", 0.1667, 0.8333, 0.4818], ["Ga", 0.0, 0.0, 0.4818], ["Ga", 0.1667, 0.3333, 0.4818], ["Ga", 0.3333, 0.6667, 0.4818], ["Ga", 0.3333, 0.1667, 0.4818], ["Ga", 0.5, 0.5, 0.4818], ["Ga", 0.6667, 0.8333, 0.4818], ["Ga", 0.5, 0.0, 0.4818], ["Ga", 0.6667, 0.3333, 0.4818], ["Ga", 0.8333, 0.6667, 0.4818], ["Ga", 0.8333, 0.1667, 0.4818], ["N", 0.1667, 0.6667, 0.4683], ["N", 0.3333, 1.0, 0.4683], ["N", 0.1667, 0.1667, 0.4683], ["N", 0.3333, 0.5, 0.4683], ["N", 0.5, 0.8333, 0.4683], ["N", 0.5, 0.3333, 0.4683], ["N", 0.6667, 0.6667, 0.4683], ["N", 0.8333, 1.0, 0.4683], ["N", 0.6667, 0.1667, 0.4683], ["N", 0.8333, 0.5, 0.4683], ["N", 0.0, 0.8333, 0.4683], ["N", 1.0, 0.3333, 0.4683], ["Ga", 0.1667, 0.6667, 0.4271], ["Ga", 0.3333, 1.0, 0.4271], ["Ga", 0.1667, 0.1667, 0.4271], ["Ga", 0.3333, 0.5, 0.4271], ["Ga", 0.5, 0.8333, 0.4271], ["Ga", 0.5, 0.3333, 0.4271], ["Ga", 0.6667, 0.6667, 0.4271], ["Ga", 0.8333, 1.0, 0.4271], ["Ga", 0.6667, 0.1667, 0.4271], ["Ga", 0.8333, 0.5, 0.4271], ["Ga", 0.0, 0.8333, 0.4271], ["Ga", 1.0, 0.3333, 0.4271], ["N", 0.0, 0.5, 0.4136], ["N", 0.1667, 0.8333, 0.4136], ["N", 0.0, 0.0, 0.4136], ["N", 0.1667, 0.3333, 0.4136], ["N", 0.3333, 0.6667, 0.4136], ["N", 0.3333, 0.1667, 0.4136], ["N", 0.5, 0.5, 0.4136], ["N", 0.6667, 0.8333, 0.4136], ["N", 0.5, 0.0, 0.4136], ["N", 0.6667, 0.3333, 0.4136], ["N", 0.8333, 0.6667, 0.4136], ["N", 0.8333, 0.1667, 0.4136], ["Ga", 0.0, 0.5, 0.3724], ["Ga", 0.1667, 0.8333, 0.3724], ["Ga", 0.0, 0.0, 0.3724], ["Ga", 0.1667, 0.3333, 0.3724], ["Ga", 0.3333, 0.6667, 0.3724], ["Ga", 0.3333, 0.1667, 0.3724], ["Ga", 0.5, 0.5, 0.3724], ["Ga", 0.6667, 0.8333, 0.3724], ["Ga", 0.5, 0.0, 0.3724], ["Ga", 0.6667, 0.3333, 0.3724], ["Ga", 0.8333, 0.6667, 0.3724], ["Ga", 0.8333, 0.1667, 0.3724], ["N", 0.1667, 0.6667, 0.3589], ["N", 0.3333, 1.0, 0.3589], ["N", 0.1667, 0.1667, 0.3589], ["N", 0.3333, 0.5, 0.3589], ["N", 0.5, 0.8333, 0.3589], ["N", 0.5, 0.3333, 0.3589], ["N", 0.6667, 0.6667, 0.3589], ["N", 0.8333, 1.0, 0.3589], ["N", 0.6667, 0.1667, 0.3589], ["N", 0.8333, 0.5, 0.3589], ["N", 0.0, 0.8333, 0.3589], ["N", 1.0, 0.3333, 0.3589], ["H", 0.3333, 1.0, 0.3374], ["H", 0.1667, 0.1667, 0.3374], ["H", 0.3333, 0.5, 0.3374], ["H", 0.5, 0.8333, 0.3374], ["H", 0.6667, 0.6667, 0.3374], ["H", 0.6667, 0.1667, 0.3374], ["H", 0.8333, 0.5, 0.3374], ["H", 0.0, 0.8333, 0.3374], ["H", 1.0, 0.3333, 0.3374], ["Ga", 0.0015, 0.4912, 0.9976], ["Ga", 0.1617, 0.8238, 0.0012], ["Ga", 0.9962, 0.9927, 0.0016], ["Ga", 0.1535, 0.3188, 0.9985], ["Ga", 0.333, 0.6641, 0.0015], ["Ga", 0.3246, 0.1596, 0.0004], ["Ga", 0.4945, 0.4972, 0.0009], ["Ga", 0.6596, 0.8315, 0.0029], ["Ga", 0.4865, 0.9935, 0.0019], ["Ga", 0.6647, 0.3398, 0.9977], ["Ga", 0.8274, 0.6641, 0.0007], ["Ga", 0.8249, 0.1656, 0.9948], ["N", 0.1658, 0.6584, 0.0141], ["N", 0.3224, 0.9942, 0.0154], ["N", 0.1608, 0.1606, 0.0146], ["N", 0.324, 0.4916, 0.0124], ["N", 0.4935, 0.8296, 0.0156], ["N", 0.4949, 0.3298, 0.0129], ["N", 0.6619, 0.6632, 0.0147], ["N", 0.8313, 0.002, 0.0127], ["N", 0.66, 0.167, 0.011], ["N", 0.8373, 0.5001, 0.0124], ["N", 0.9946, 0.8265, 0.0147], ["N", 0.9907, 0.3232, 0.013], ["Ga", 0.1662, 0.6651, 0.0548], ["Ga", 0.3317, 0.9995, 0.0554], ["Ga", 0.1664, 0.1664, 0.055], ["Ga", 0.3314, 0.4983, 0.0543], ["Ga", 0.4989, 0.8328, 0.0559], ["Ga", 0.4998, 0.3324, 0.0542], ["Ga", 0.6667, 0.6662, 0.0553], ["Ga", 0.8342, 0.0024, 0.0541], ["Ga", 0.6674, 0.1678, 0.0533], ["Ga", 0.8349, 0.5, 0.0539], ["Ga", 0.9995, 0.8325, 0.0552], ["Ga", 0.9984, 0.3316, 0.0538], ["N", 0.0, 0.5, 0.0682], ["N", 0.1667, 0.8333, 0.0682], ["N", 0.0, 0.0, 0.0682], ["N", 0.1667, 0.3333, 0.0682], ["N", 0.3333, 0.6667, 0.0682], ["N", 0.3333, 0.1667, 0.0682], ["N", 0.5, 0.5, 0.0682], ["N", 0.6667, 0.8333, 0.0682], ["N", 0.5, 0.0, 0.0682], ["N", 0.6667, 0.3333, 0.0682], ["N", 0.8333, 0.6667, 0.0682], ["N", 0.8333, 0.1667, 0.0682], ["Ga", 0.0, 0.5, 0.1095], ["Ga", 0.1667, 0.8333, 0.1095], ["Ga", 0.0, 0.0, 0.1095], ["Ga", 0.1667, 0.3333, 0.1095], ["Ga", 0.3333, 0.6667, 0.1095], ["Ga", 0.3333, 0.1667, 0.1095], ["Ga", 0.5, 0.5, 0.1095], ["Ga", 0.6667, 0.8333, 0.1095], ["Ga", 0.5, 0.0, 0.1095], ["Ga", 0.6667, 0.3333, 0.1095], ["Ga", 0.8333, 0.6667, 0.1095], ["Ga", 0.8333, 0.1667, 0.1095], ["N", 0.1667, 0.6667, 0.123], ["N", 0.3333, 1.0, 0.123], ["N", 0.1667, 0.1667, 0.123], ["N", 0.3333, 0.5, 0.123], ["N", 0.5, 0.8333, 0.123], ["N", 0.5, 0.3333, 0.123], ["N", 0.6667, 0.6667, 0.123], ["N", 0.8333, 1.0, 0.123], ["N", 0.6667, 0.1667, 0.123], ["N", 0.8333, 0.5, 0.123], ["N", 0.0, 0.8333, 0.123], ["N", 1.0, 0.3333, 0.123], ["Ga", 0.1667, 0.6667, 0.1642], ["Ga", 0.3333, 1.0, 0.1642], ["Ga", 0.1667, 0.1667, 0.1642], ["Ga", 0.3333, 0.5, 0.1642], ["Ga", 0.5, 0.8333, 0.1642], ["Ga", 0.5, 0.3333, 0.1642], ["Ga", 0.6667, 0.6667, 0.1642], ["Ga", 0.8333, 1.0, 0.1642], ["Ga", 0.6667, 0.1667, 0.1642], ["Ga", 0.8333, 0.5, 0.1642], ["Ga", 0.0, 0.8333, 0.1642], ["Ga", 1.0, 0.3333, 0.1642], ["N", 0.0, 0.5, 0.1777], ["N", 0.1667, 0.8333, 0.1777], ["N", 0.0, 0.0, 0.1777], ["N", 0.1667, 0.3333, 0.1777], ["N", 0.3333, 0.6667, 0.1777], ["N", 0.3333, 0.1667, 0.1777], ["N", 0.5, 0.5, 0.1777], ["N", 0.6667, 0.8333, 0.1777], ["N", 0.5, 0.0, 0.1777], ["N", 0.6667, 0.3333, 0.1777], ["N", 0.8333, 0.6667, 0.1777], ["N", 0.8333, 0.1667, 0.1777], ["Ga", 0.0, 0.5, 0.2189], ["Ga", 0.1667, 0.8333, 0.2189], ["Ga", 0.0, 0.0, 0.2189], ["Ga", 0.1667, 0.3333, 0.2189], ["Ga", 0.3333, 0.6667, 0.2189], ["Ga", 0.3333, 0.1667, 0.2189], ["Ga", 0.5, 0.5, 0.2189], ["Ga", 0.6667, 0.8333, 0.2189], ["Ga", 0.5, 0.0, 0.2189], ["Ga", 0.6667, 0.3333, 0.2189], ["Ga", 0.8333, 0.6667, 0.2189], ["Ga", 0.8333, 0.1667, 0.2189], ["N", 0.1667, 0.6667, 0.2324], ["N", 0.3333, 1.0, 0.2324], ["N", 0.1667, 0.1667, 0.2324], ["N", 0.3333, 0.5, 0.2324], ["N", 0.5, 0.8333, 0.2324], ["N", 0.5, 0.3333, 0.2324], ["N", 0.6667, 0.6667, 0.2324], ["N", 0.8333, 1.0, 0.2324], ["N", 0.6667, 0.1667, 0.2324], ["N", 0.8333, 0.5, 0.2324], ["N", 0.0, 0.8333, 0.2324], ["N", 1.0, 0.3333, 0.2324], ["H", 0.3333, 1.0, 0.2539], ["H", 0.1667, 0.1667, 0.2539], ["H", 0.3333, 0.5, 0.2539], ["H", 0.5, 0.8333, 0.2539], ["H", 0.6667, 0.6667, 0.2539], ["H", 0.6667, 0.1667, 0.2539], ["H", 0.8333, 0.5, 0.2539], ["H", 0.0, 0.8333, 0.2539], ["H", 1.0, 0.3333, 0.2539], ["O", 0.2382, 0.0438, 0.8667], ["Si", 0.734, 0.6141, 0.6451], ["Si", 0.8089, 0.3627, 0.8827], ["Si", 0.8957, 0.7402, 0.6934], ["N", 0.1404, 0.1186, 0.9112], ["N", 0.3538, 0.4152, 0.7354], ["O", 0.3812, 0.5163, 0.9109], ["Si", 0.4444, 0.9657, 0.8324], ["Si", 0.7075, 0.244, 0.6885], ["O", 0.3136, 0.6307, 0.634], ["N", 0.1174, 0.1657, 0.756], ["O", 0.9221, 0.3662, 0.8611], ["N", 0.5691, 0.2784, 0.6758], ["O", 0.7027, 0.9207, 0.6259], ["Si", 0.759, 0.5687, 0.8868], ["Si", 0.1465, 0.1277, 0.9472], ["Si", 0.3965, 0.2008, 0.6922], ["N", 0.9943, 0.9602, 0.9601], ["N", 0.4266, 0.9429, 0.9644], ["Si", 0.1613, 0.644, 0.9482], ["Si", 0.6593, 0.5422, 0.9477], ["N", 0.5404, 0.3891, 0.8154], ["Si", 0.3774, 0.7794, 0.653], ["N", 0.8667, 0.4818, 0.757], ["N", 0.1854, 0.4437, 0.6835], ["N", 0.938, 0.0206, 0.8669], ["N", 0.1052, 0.7539, 0.9637], ["N", 0.0355, 0.3092, 0.9058], ["Si", 0.1464, 0.0873, 0.7845], ["Si", 0.2878, 0.1192, 0.8973], ["N", 0.7897, 0.889, 0.8142], ["Si", 0.534, 0.5513, 0.7363], ["Si", 0.4905, 0.106, 0.6526], ["Si", 0.4816, 0.2291, 0.7957], ["N", 0.6571, 0.8861, 0.867], ["Si", 0.7983, 0.8678, 0.9479], ["Si", 0.9178, 0.4986, 0.6666], ["N", 0.3407, 0.0476, 0.6736], ["N", 0.6332, 0.4687, 0.7317], ["N", 0.184, 0.5566, 0.8534], ["N", 0.0571, 0.4769, 0.959], ["O", 0.7083, 0.8596, 0.7104], ["N", 0.4173, 0.2794, 0.8976], ["O", 0.9912, 0.2415, 0.7218], ["Si", 0.7733, 0.8276, 0.7388], ["N", 0.0763, 0.1281, 0.8132], ["N", 0.077, 0.7291, 0.8662], ["Si", 0.6835, 0.4145, 0.831], ["N", 0.1577, 0.3359, 0.6297], ["N", 0.8843, 0.3424, 0.6812], ["O", 0.4766, 0.1139, 0.8178], ["Si", 0.0117, 0.7925, 0.8029], ["Si", 0.9524, 0.1553, 0.7519], ["Si", 0.0121, 0.3028, 0.6914], ["Si", 0.9992, 0.8786, 0.6392], ["N", 0.5682, 0.5057, 0.6321], ["N", 0.0268, 0.8836, 0.8321], ["Si", 0.5128, 0.8674, 0.9486], ["O", 0.0123, 0.7923, 0.9152], ["O", 0.9943, 0.1679, 0.6728], ["Si", 0.1586, 0.8931, 0.8521], ["N", 0.8752, 0.5244, 0.9026], ["Si", 0.6293, 0.8361, 0.8314], ["N", 0.5823, 0.9678, 0.9196], ["Si", 0.9499, 0.9846, 0.8319], ["N", 0.7407, 0.702, 0.6749], ["O", 0.5715, 0.1859, 0.9439], ["N", 0.124, 0.2651, 0.9593], ["N", 0.1543, 0.8916, 0.6288], ["O", 0.4851, 0.5041, 0.8625], ["O", 0.3267, 0.0145, 0.9153], ["Si", 0.1697, 0.4778, 0.6476], ["N", 0.6404, 0.1046, 0.6651], ["O", 0.011, 0.0333, 0.6284], ["N", 0.863, 0.2166, 0.7691], ["N", 0.3685, 0.3268, 0.6762], ["N", 0.8073, 0.7076, 0.9573], ["N", 0.1347, 0.2882, 0.8616], ["Si", 0.6149, 0.7411, 0.6874], ["N", 0.2709, 0.8547, 0.8332], ["N", 0.8327, 0.2001, 0.9535], ["N", 0.4588, 0.9392, 0.6325], ["O", 0.6318, 0.5322, 0.9117], ["Si", 0.4023, 0.0678, 0.9457], ["O", 0.5061, 0.0134, 0.8642], ["O", 0.7855, 0.7165, 0.8745], ["Si", 0.2929, 0.2509, 0.7492], ["N", 0.4899, 0.6004, 0.7038], ["Si", 0.772, 0.2862, 0.7578], ["N", 0.0393, 0.5177, 0.6399], ["Si", 0.1993, 0.8936, 0.6638], ["O", 0.1608, 0.6604, 0.9146], ["Si", 0.1498, 0.6724, 0.8391], ["Si", 0.4527, 0.4357, 0.8933], ["Si", 0.5661, 0.2884, 0.7375], ["Si", 0.0491, 0.1678, 0.8884], ["O", 0.6888, 0.4338, 0.9634], ["Si", 0.8194, 0.5619, 0.7308], ["Si", 0.9942, 0.8018, 0.9487], ["O", 0.8776, 0.1824, 0.6264], ["Si", 0.6883, 0.1479, 0.931], ["Si", 0.4987, 0.3522, 0.6509], ["N", 0.6857, 0.2475, 0.7233], ["N", 0.0498, 0.6572, 0.8069], ["Si", 0.0372, 0.6747, 0.8988], ["O", 0.5313, 0.8959, 0.8187], ["N", 0.9053, 0.5885, 0.6963], ["N", 0.3262, 0.1911, 0.7809], ["N", 0.6018, 0.2542, 0.7705], ["Si", 0.0096, 0.314, 0.9422], ["O", 0.7938, 0.501, 0.647], ["O", 0.8621, 0.9803, 0.7521], ["Si", 0.3388, 0.4433, 0.6984], ["N", 0.3911, 0.1966, 0.7272], ["Si", 0.8923, 0.5474, 0.7906], ["O", 0.8014, 0.4133, 0.8121], ["N", 0.5751, 0.664, 0.8188], ["N", 0.8529, 0.7462, 0.6248], ["N", 0.3079, 0.4128, 0.813], ["N", 0.5295, 0.808, 0.6677], ["O", 0.2492, 0.7769, 0.67], ["Si", 0.3934, 0.5565, 0.9433], ["Si", 0.0846, 0.4089, 0.8706], ["N", 0.5074, 0.5299, 0.9606], ["O", 0.0894, 0.9203, 0.7797], ["Si", 0.7111, 0.7239, 0.7949], ["Si", 0.1777, 0.2855, 0.8281], ["N", 0.8371, 0.673, 0.7941], ["N", 0.6384, 0.6998, 0.7594], ["N", 0.0349, 0.8661, 0.6744], ["N", 0.2943, 0.1243, 0.9611], ["Si", 0.62, 0.0079, 0.8845], ["Si", 0.4634, 0.4922, 0.8275], ["Si", 0.0104, 0.1811, 0.6394], ["N", 0.8646, 0.7431, 0.7285], ["Si", 0.7969, 0.874, 0.8822], ["N", 0.706, 0.4247, 0.865], ["N", 0.8089, 0.9028, 0.9155], ["N", 0.6505, 0.8547, 0.9638], ["Si", 0.62, 0.9595, 0.6482], ["N", 0.7236, 0.1951, 0.8961], ["N", 0.3472, 0.6764, 0.9549], ["N", 0.4791, 0.218, 0.6259]]}, "definitions": "The barrier for holes is the channel's valence edge less the insulator's, and that for electrons is the insulator's conduction edge less the channel's. By our own rule, the glass's valence edge passes over one filled level for every 20 anions, which in oxides usually puts it 0.2 to 0.7 eV under the highest, and with nitrogen can put it further. Its conduction edge passes over up to as many empty levels that are spread over fewer than ten atoms.", "run_times": ["r²SCAN and HSE06 on the channel's crystal (4 atoms): 11 s on 16 vCPUs (Intel Xeon).", "melt, quench and vibrations of the glass with PET-MAD, 6 runs (129 atoms): 2,822 to 3,154 s each on 4 vCPUs (AMD EPYC).", "r²SCAN relaxation of the glass in the DFT code, 5 runs (129 atoms): 83 to 142 s each on 16 vCPUs (AMD EPYC, Intel Xeon).", "levels of the glass in the DFT code, once with HSE06 and twice with dielectric-dependent PBE0, 5 runs (129 atoms): 141 to 441 s each on 16 vCPUs (AMD EPYC, Intel Xeon).", "r²SCAN relaxation of the glass in the DFT code, with no result: 363 s on 16 vCPUs (Intel Xeon).", "melt and quench of the insulator on the channel with PET-MAD, 10 runs (311 atoms): 943 to 1,891 s each on 16 vCPUs (AMD EPYC, Intel Xeon).", "r²SCAN relaxation of the stack in the DFT code, 10 runs (401 atoms): 306 to 1,859 s each on 16 vCPUs (AMD EPYC, Intel Xeon)."]}